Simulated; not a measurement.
{"fragment": "CH3CH2I", "formula": "C2H5I", "face": "Ni(111)", "about": "Part of a network of reactions for the thermal atomic layer deposition of Ni on itself. The slab was cut from the crystal at rev-vdW-DF2's lattice (a = 3.497 Å), and is 6.1 Å thick, with its lowest 50% of atoms held. It's a magnet in rev-vdW-DF2, with up to 0.7 μB on an atom, and the learned potentials that proposed its structures take no spin. In rev-vdW-DF2's tests of this slab with Cl, CO and an adatom, a finer k-mesh than the energies' moved an energy of adsorption by up to 0.01 eV (0.8%), a wider cell (where the site was the same) by 0.007 eV (0.4%), and more held layers by 0.01 eV (0.6%), where the percentages are of those energies' mean size. r²SCAN+rVV10 makes the clean slab a stronger magnet than rev-vdW-DF2 does (0.81 μB an atom against 0.65), and can stand apart on it: counted from CH₄ and H₂, it puts a C atom 0.48 eV higher, against at most 0.13 on the pure metals without spin.", "method": "Plane-wave PAW DFT. rev-vdW-DF2 made the structures and vibrations, from starts that learned potentials proposed, and r²SCAN+rVV10, optB88-vdW and RPBE are single points on those structures. optB88-vdW is close kin to rev-vdW-DF2, so their agreement shows little, and RPBE has no dispersion, so it binds large fragments too weakly. A star marks what is adsorbed. Each fragment is alone in its cell on a clean face, where a film that grows is crowded and rough. Energies are electronic, with no zero-point energy unless they say so. The slab is Ni64, with its lowest 32 atoms held, in a cell of 0.85 nm² by 25 Å, with a dipole correction. Its k-mesh is 2×2 shifted for structures and 3×3 shifted for energies, which are extrapolated from a Gaussian smearing of 0.2 eV. Each energy had a search for lower electronic states. rev-vdW-DF2's also tested for a magnet, and the other methods have spin only where it found one. Free molecules and solids were relaxed in rev-vdW-DF2 too, in cells and meshes of their own, and each method has one cutoff for them and the slab. Atoms count as bonded within 1.22 times the sum of their covalent radii plus 0.1 Å, and hollows of different stacking aren't told apart. Wavenumbers are with the slab held still, so by the reduced mass the stretch of a bond to one of its atoms is too low, by up to about half where that atom is much the lighter.", "search": "The learned potential PET-MAD relaxed 112 starts, which were made by docking it at random sites. It then tried 64 changes to the lowest. Another learned potential relaxed 144 more starts. DFT relaxed 5 of the proposed structures.", "known_errors": ["Against 9 binding energies of H, O and small molecules on Ru, Rh and Ir, derived from measurements, the mean absolute error was 0.33 eV (29% of the mean size) in rev-vdW-DF2, 0.49 (43%) in r²SCAN+rVV10, 0.33 (29%) in optB88-vdW and 0.29 (25%) in RPBE. In rev-vdW-DF2, all of them were too strong. RPBE's error is mostly that of NH₃ and two alkanes, which it binds too weakly or not at all. In rev-vdW-DF2, 7 differences between them of over 0.2 eV (0.61 on average) were 25% off, and 100% had the right sign. So rev-vdW-DF2 missed our pass mark (0.2 eV and 25%, with differences under 50% off and 85% right in sign). Trends between faces are barely tested. No measured case had a halogen, a precursor or a large ligand, or was on Mo or a compound.", "A random 75 early fragments were searched again, about three times as hard and from another seed. In rev-vdW-DF2 that found a state over 0.1 eV lower (3% of a mean formation energy) in 6 of them, by at most 0.8 eV. The larger ones among them had had about 50 to 65 starts on PET-MAD, where later ones have 112."], "adsorption_energy_eV": {"reaction": "CH3CH2I(g) → CH3CH2I*", "rev-vdW-DF2": -1.1, "r²SCAN+rVV10": -1.18, "optB88-vdW": -1.11, "RPBE": -0.15, "range": "1.03 eV, 116% of their mean size (0.08 eV without RPBE)", "signs": "agree"}, "formation_energy_eV": {"reaction": "2 CH4(g) + HI(g) → CH3CH2I* + 2 H2(g)", "rev-vdW-DF2": 0.13, "r²SCAN+rVV10": 0.2, "optB88-vdW": 0.09, "RPBE": 1.31, "range": "1.22 eV, 282% of their mean size (0.11 eV without RPBE)", "signs": "agree"}, "desorption": {"about": "Whole, by detailed balance with an ideal gas, assuming that every collision sticks with no barrier, on 15 sites a nm². It may react sooner. The adsorbate's atoms vibrate harmonically on a rigid slab, with imaginary modes and those under 50 cm⁻¹ raised to that, which understates the entropy of what is loosely bound.", "°C": [200, 300, 400], "rev-vdW-DF2_zero_point_change_on_adsorbing_eV": -0.01, "free_energy_of_adsorption_at_10_Pa_eV": {"rev-vdW-DF2": [0.11, 0.35, 0.59], "r²SCAN+rVV10": [0.02, 0.26, 0.5], "optB88-vdW": [0.09, 0.34, 0.57]}, "log10_rate_constant_per_s": {"rev-vdW-DF2": [4.9, 6.8, 8.1], "r²SCAN+rVV10": [4.0, 6.1, 7.5], "optB88-vdW": [4.8, 6.7, 8.0], "range": [0.9, 0.7, 0.6]}, "unbound_at_this_structure_or_too_weakly_bound_for_a_rate_in": ["RPBE"]}, "in_rev-vdW-DF2": {"bonded": "I to 3 Ni", "bonds_to_the_slab_Å": {"I8–Ni(s)": [2.56, 2.58, 2.94]}, "own_bonds_Å": {"C1–H2": 1.1, "C1–H3": 1.1, "C1–H4": 1.1, "C1–C5": 1.5, "C5–H6": 1.1, "C5–H7": 1.1, "C5–I8": 2.28}, "bader_charge_e": 0.14, "bader_charges_e": {"C1": 0.03, "H2": 0.01, "H3": 0.02, "H4": 0.02, "C5": -0.13, "H6": 0.03, "H7": 0.05, "I8": 0.11}, "work_function_eV": {"clean": 5.33, "with_it": 4.1}, "d_band_centre_of_the_bonded_atoms_when_clean_eV": -1.46, "moment_of_the_cell_μB": {"clean": 41.45, "with_it": 40.95}, "largest_move_of_a_slab_atom_Å": 0.07, "wavenumbers_cm-1": "37 44 54 75 96 106 222 238 377 707 902 925 1028 1129 1195 1354 1404 1419 1424 2899 2951 2960 3005 3046", "structure_Å": "C1 0.00 0.00 3.58; H2 0.51 -0.72 4.23; H3 0.06 1.00 4.05; H4 0.55 0.07 2.63; C5 -1.44 -0.35 3.36; H6 -2.03 -0.54 4.26; H7 -1.98 0.31 2.66; I8 -1.62 -2.35 2.27; Ni(s) -2.91 -2.02 0.06; Ni(s) -1.64 -4.21 -0.01; Ni(s) -0.38 -2.03 0.06"}, "run_times": ["a search for a fragment's poses with the learned potential PET-MAD (72 atoms): 494 s on 16 vCPUs (AMD EPYC).", "relaxations with a learned potential, and not DFT (72 atoms): 23 s on one shared H100.", "rev-vdW-DF2 relaxation of a slab, 6 runs (64 to 72 atoms): 78 to 882 s each on 16 vCPUs (AMD EPYC, Intel Xeon).", "rev-vdW-DF2 single point on a slab, with a search for lower electronic states, 3 runs (64 to 72 atoms): 123 to 237 s each on 16 vCPUs (AMD EPYC).", "r²SCAN+rVV10 single point on a slab, with a search for lower electronic states, 2 runs (64 to 72 atoms): 859 to 1,335 s each on 16 vCPUs (AMD EPYC, Intel Xeon).", "optB88-vdW single point on a slab, with a search for lower electronic states, 2 runs (64 to 72 atoms): 420 to 463 s each on 16 vCPUs (Intel Xeon).", "RPBE single point on a slab, with a search for lower electronic states, 2 runs (64 to 72 atoms): 121 to 187 s each on 16 vCPUs (AMD EPYC, Intel Xeon).", "rev-vdW-DF2 force constants of an adsorbate by finite differences in the DFT code, 2 runs (72 atoms): 602 to 994 s each on 16 vCPUs (AMD EPYC, Intel Xeon)."]}